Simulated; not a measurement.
{"material": "CuAu(101) on Ta₂Si(112) (CuAl₂ structure)", "family": "metal films on silicides and a germanide", "design": {"metal": "CuAu(101)", "substrate": "Ta2Si(112)"}, "interface": "CuAu(101) on Ta₂Si(112) (CuAl₂ structure)", "metal_structure": "L1₀", "model": "A clean film on a clean face, at 0 K. It is strained to a common cell with at least six of its atoms to a layer, and never to a smaller one or a multiple of that, even where the two lattices match, so it usually meets the face at many different sites. The work of adhesion is the work to part them, or twice the metal's surface energy if that is less. The contact angle follows from it by the Young–Dupré equation.", "method": "r²SCAN+rVV10 with PAW at 450 eV, in the DFT code. The learned potential PET-MAD searched for the face's reconstruction and the film's placing, and DFT relaxed the lowest that it found, with the ceramic's lower half held and the film's outer layers rigid. There is no dipole correction. Each material's crystal and surface energy, and an insulator's band edges, were calculated once beforehand, and aren't among this design's timed runs.", "check_against_measurements": {"summary": "No measurement of wetting was found for these crystals, so the values are unchecked. On insulating oxides and halides, the same method's changes were 0.73 J/m² off, against 0.84 for predicting none.", "properties": {}}, "warnings": ["The film is perfectly ordered, and none of its elements is let gather at a face. Its contact angle is only formal."], "work_of_adhesion_J_per_m2": 2.81, "work_to_part_J_per_m2": 3.19, "work_to_part_before_sides_relax_J_per_m2": 4.06, "work_to_part_by_PET_MAD_J_per_m2": 2.72, "given_back_as_sides_relax_J_per_m2": {"film": 0.67, "ceramic": 0.21}, "contact_angle_degrees": 0, "metal_surface_energy_J_per_m2": 1.41, "ceramic_surface_energy_mean_of_both_faces_J_per_m2": 2.95, "first_layer_above_highest_ceramic_atom_angstrom": 1.71, "first_layer_to_nearest_ceramic_atom": {"Au–Ta": {"least_angstrom": 2.67, "mean_angstrom": 2.83, "film_atoms": 7, "film_atoms_near_the_least": 7, "near_means_within_angstrom": 0.35}, "Au–Si": {"least_angstrom": 2.44, "mean_angstrom": 2.84, "film_atoms": 7, "film_atoms_near_the_least": 5, "near_means_within_angstrom": 0.35}, "Cu–Ta": {"least_angstrom": 2.6, "mean_angstrom": 2.74, "film_atoms": 7, "film_atoms_near_the_least": 7, "near_means_within_angstrom": 0.35}, "Cu–Si": {"least_angstrom": 2.36, "mean_angstrom": 2.94, "film_atoms": 7, "film_atoms_near_the_least": 4, "near_means_within_angstrom": 0.35}}, "in_the_top_angstrom_of_a_cell_of_the_bare_face": "4 Ta and 2 Si", "area_angstrom2": 87.5, "film_principal_strains": [0.0316, -0.0611], "angle_as_laid_between_film_shortest_in_plane_bond_and_face_shortest_repeat_degrees": 0.0, "k_mesh": [5, 2, 1], "crystals": ["Ta₂Si is indexed in I4/mcm, with a = 6.153 Å, c = 5.041 Å, as DFT relaxed it. It started from the Materials Project's entry mp-2783, which PET-MAD relaxed first.", "CuAu is indexed in P4/mmm, with a = 2.845 Å, c = 3.533 Å, as DFT relaxed it. It started from the Crystallography Open Database's entry 9004223, which PET-MAD relaxed first."], "structure_relaxed_by_PET_MAD": {"cell_angstrom": [[0.0, 5.028, 0.0], [-17.403, 0.0, 0.0], [0.0, 0.0, 27.119]], "elements": ["Ta", "Ta", "Ta", "Ta", "Ta", "Ta", "Si", "Si", "Si", "Si", "Ta", "Ta", "Ta", "Ta", "Si", "Si", "Ta", "Ta", "Ta", "Ta", "Si", "Si", "Ta", "Ta", "Ta", "Ta", "Ta", "Ta", "Si", "Si", "Si", "Si", "Ta", "Ta", "Ta", "Ta", "Ta", "Ta", "Si", "Si", "Ta", "Ta", "Ta", "Ta", "Si", "Si", "Ta", "Ta", "Cu", "Cu", "Cu", "Cu", "Cu", "Cu", "Cu", "Au", "Au", "Au", "Au", "Au", "Au", "Au", "Cu", "Cu", "Cu", "Cu", "Cu", "Cu", "Cu", "Au", "Au", "Au", "Au", "Au", "Au", "Au", "Cu", "Cu", "Cu", "Cu", "Cu", "Cu", "Cu", "Au", "Au", "Au", "Au", "Au", "Au", "Au", "Cu", "Cu", "Cu", "Cu", "Cu", "Cu", "Cu", "Au", "Au", "Au", "Au", "Au", "Au", "Au"], "positions_angstrom": [[-6.525, 0.607, 5.5], [-15.227, 0.607, 5.5], [-0.762, 4.512, 5.949], [-9.463, 4.512, 5.949], [-3.586, 4.514, 5.953], [-12.288, 4.514, 5.953], [-4.317, 1.955, 5.599], [-13.018, 1.955, 5.599], [-0.033, 1.954, 5.601], [-8.735, 1.954, 5.601], [-6.526, 3.147, 6.502], [-15.228, 3.147, 6.502], [-2.176, 1.872, 7.152], [-10.878, 1.872, 7.152], [-0.003, 3.14, 7.974], [-8.704, 3.14, 7.974], [-5.096, 0.658, 7.954], [-13.798, 0.658, 7.954], [-7.957, 0.658, 7.955], [-16.659, 0.658, 7.955], [-4.348, 3.14, 7.974], [-13.05, 3.14, 7.974], [-2.175, 4.443, 8.684], [-10.877, 4.443, 8.684], [-6.524, 3.084, 9.455], [-15.231, 3.062, 9.467], [-0.804, 1.848, 10.123], [-9.483, 1.873, 10.139], [-4.372, 4.387, 10.148], [-13.077, 4.385, 10.158], [-17.394, 4.376, 10.138], [-8.667, 4.397, 10.138], [-3.587, 1.861, 10.145], [-12.273, 1.866, 10.159], [-6.524, 0.682, 10.868], [-15.244, 0.652, 10.917], [-2.189, 4.321, 11.555], [-10.846, 4.341, 11.519], [-17.491, 0.526, 12.37], [-8.688, 0.63, 12.397], [-5.045, 3.09, 12.374], [-13.835, 3.08, 12.359], [-7.874, 3.107, 12.318], [-16.752, 3.01, 12.299], [-4.348, 0.569, 12.39], [-13.069, 0.574, 12.37], [-2.202, 1.921, 12.813], [-10.874, 1.933, 12.85], [-0.528, 5.865, 14.779], [-15.805, 7.535, 14.846], [-3.132, 9.609, 14.188], [-8.564, 6.893, 14.79], [-6.434, 8.216, 14.739], [-11.734, 4.464, 13.948], [-13.702, 8.906, 15.18], [-3.971, 7.174, 14.909], [-0.906, 8.387, 14.802], [-6.436, 5.644, 13.774], [-11.024, 7.586, 15.447], [-9.171, 9.415, 14.535], [-13.344, 6.443, 14.754], [-15.526, 5.035, 13.806], [-2.427, 7.882, 17.15], [-17.401, 9.336, 17.109], [-4.838, 6.412, 17.228], [-9.586, 8.517, 17.228], [-7.259, 9.992, 16.354], [-12.631, 7.189, 17.29], [-14.866, 5.739, 16.829], [-2.426, 5.358, 16.683], [-17.345, 6.788, 17.138], [-4.873, 8.957, 16.968], [-9.642, 5.948, 17.162], [-7.224, 7.431, 17.136], [-12.187, 9.712, 17.113], [-14.972, 8.27, 17.251], [-0.991, 5.808, 19.403], [-15.908, 7.245, 19.403], [-3.477, 9.4, 19.403], [-8.45, 6.527, 19.403], [-5.963, 7.963, 19.403], [-10.936, 10.118, 19.403], [-13.422, 8.682, 19.403], [-3.477, 6.886, 19.403], [-0.991, 8.322, 19.403], [-5.964, 5.449, 19.403], [-10.936, 7.604, 19.403], [-8.45, 9.041, 19.403], [-13.422, 6.167, 19.403], [-15.908, 9.759, 19.403], [-1.969, 7.221, 21.619], [-16.886, 8.658, 21.619], [-4.455, 5.785, 21.619], [-9.428, 7.94, 21.619], [-6.942, 9.376, 21.619], [-11.914, 6.503, 21.619], [-14.4, 10.094, 21.619], [-1.969, 9.735, 21.619], [-16.886, 6.144, 21.619], [-4.455, 8.299, 21.619], [-9.428, 5.426, 21.619], [-6.942, 6.862, 21.619], [-11.914, 9.017, 21.619], [-14.4, 7.58, 21.619]]}, "structure_relaxed_by_DFT": {"cell_angstrom": [[0.0, 5.028, 0.0], [-17.403, 0.0, 0.0], [0.0, 0.0, 27.119]], "elements": ["Ta", "Ta", "Ta", "Ta", "Ta", "Ta", "Si", "Si", "Si", "Si", "Ta", "Ta", "Ta", "Ta", "Si", "Si", "Ta", "Ta", "Ta", "Ta", "Si", "Si", "Ta", "Ta", "Ta", "Ta", "Ta", "Ta", "Si", "Si", "Si", "Si", "Ta", "Ta", "Ta", "Ta", "Ta", "Ta", "Si", "Si", "Ta", "Ta", "Ta", "Ta", "Si", "Si", "Ta", "Ta", "Cu", "Cu", "Cu", "Cu", "Cu", "Cu", "Cu", "Au", "Au", "Au", "Au", "Au", "Au", "Au", "Cu", "Cu", "Cu", "Cu", "Cu", "Cu", "Cu", "Au", "Au", "Au", "Au", "Au", "Au", "Au", "Cu", "Cu", "Cu", "Cu", "Cu", "Cu", "Cu", "Au", "Au", "Au", "Au", "Au", "Au", "Au", "Cu", "Cu", "Cu", "Cu", "Cu", "Cu", "Cu", "Au", "Au", "Au", "Au", "Au", "Au", "Au"], "positions_angstrom": [[-6.525, 0.607, 5.5], [-15.227, 0.607, 5.5], [-0.762, 4.512, 5.949], [-9.463, 4.512, 5.949], [-3.586, 4.514, 5.953], [-12.288, 4.514, 5.953], [-4.317, 1.955, 5.599], [-13.018, 1.955, 5.599], [-0.033, 1.954, 5.601], [-8.735, 1.954, 5.601], [-6.526, 3.147, 6.502], [-15.228, 3.147, 6.502], [-2.176, 1.872, 7.152], [-10.878, 1.872, 7.152], [-0.003, 3.14, 7.974], [-8.704, 3.14, 7.974], [-5.096, 0.658, 7.954], [-13.798, 0.658, 7.954], [-7.957, 0.658, 7.955], [-16.659, 0.658, 7.955], [-4.348, 3.14, 7.974], [-13.05, 3.14, 7.974], [-2.175, 4.443, 8.684], [-10.877, 4.443, 8.684], [-6.524, 3.112, 9.451], [-15.234, 3.103, 9.462], [-0.768, 1.857, 10.155], [-9.454, 1.87, 10.132], [-4.363, 4.41, 10.158], [-13.08, 4.396, 10.166], [-17.404, 4.395, 10.162], [-8.674, 4.405, 10.154], [-3.607, 1.87, 10.174], [-12.307, 1.866, 10.156], [-6.528, 0.676, 10.853], [-15.247, 0.663, 10.876], [-2.197, 4.372, 11.595], [-10.867, 4.42, 11.509], [-17.473, 0.55, 12.414], [-8.707, 0.647, 12.419], [-5.116, 3.114, 12.303], [-13.804, 3.111, 12.377], [-7.927, 3.138, 12.338], [-16.667, 3.04, 12.276], [-4.356, 0.599, 12.404], [-13.065, 0.594, 12.4], [-2.19, 1.936, 12.847], [-10.874, 2.025, 12.768], [-0.334, 6.423, 14.698], [-15.71, 7.87, 14.778], [-3.445, 9.455, 14.22], [-8.523, 6.94, 14.744], [-6.39, 8.331, 14.696], [-11.522, 4.701, 14.008], [-13.573, 9.083, 15.092], [-4.082, 7.037, 14.829], [-0.878, 8.928, 14.468], [-6.456, 5.725, 13.718], [-10.934, 7.697, 15.358], [-8.946, 9.461, 14.697], [-13.29, 6.605, 14.772], [-15.447, 5.298, 13.742], [-2.268, 8.042, 17.015], [-17.334, 9.411, 16.904], [-4.776, 6.54, 17.204], [-9.613, 8.642, 17.226], [-6.996, 10.242, 16.382], [-12.509, 7.409, 17.252], [-14.802, 5.854, 16.784], [-2.285, 5.537, 16.428], [-17.234, 6.877, 17.13], [-4.682, 9.074, 16.832], [-9.51, 6.073, 17.089], [-7.165, 7.678, 17.096], [-12.09, 9.92, 17.021], [-14.875, 8.394, 17.168], [-0.884, 5.926, 19.311], [-15.802, 7.363, 19.311], [-3.371, 9.518, 19.311], [-8.343, 6.644, 19.311], [-5.857, 8.081, 19.311], [-10.829, 10.236, 19.311], [-13.316, 8.799, 19.311], [-3.371, 7.004, 19.312], [-0.885, 8.44, 19.312], [-5.857, 5.567, 19.312], [-10.829, 7.722, 19.312], [-8.343, 9.158, 19.312], [-13.316, 6.285, 19.312], [-15.802, 9.877, 19.312], [-1.863, 7.339, 21.527], [-16.78, 8.776, 21.527], [-4.349, 5.903, 21.527], [-9.321, 8.057, 21.527], [-6.835, 9.494, 21.527], [-11.808, 6.621, 21.527], [-14.294, 10.212, 21.527], [-1.863, 9.853, 21.528], [-16.78, 6.262, 21.528], [-4.349, 8.417, 21.528], [-9.321, 5.544, 21.528], [-6.835, 6.98, 21.528], [-11.808, 9.135, 21.528], [-14.294, 7.698, 21.528]]}, "work_of_adhesion_is_capped": "The calculated work to part is larger than the metal's own work of cohesion, so the work of adhesion is the latter. The work to part is the interface's, and a margin of under about 0.1 J/m² doesn't settle which would break first.", "notes_on_the_results": {"warnings": ["The ceramic's top, from which the height is taken, is at its highest Ta, and 0.21 Å above the bare face's. Of the atoms in its outer 1 Å, 5 of 6 Ta have risen by 0.12 to 0.21 Å and 4 of 4 Si have sunk by 0.11 to 0.13 Å. The rest have kept their heights within 0.1 Å."]}, "run_times": ["search of a film's placings with PET-MAD (104 atoms): 119 s on 16 vCPUs (Intel Xeon).", "r²SCAN+rVV10 relaxation of a slab, 5 runs (48 to 104 atoms): 61 to 1,020 s each on 16 vCPUs (AMD EPYC, Intel Xeon)."]}